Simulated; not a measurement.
{"formula": "FeInVF6", "space_group": "C2", "property": "electric field gradients and quadrupole couplings", "method": {"name": "r²SCAN+U (U = 2.5 eV on Fe and 1 eV on V)", "program": "dft", "known_error": "In our tests on 74 crystals, none a known magnet or with a U, 83 quadrupole couplings lay typically 10% from the measured ones, but small ones can be far off, and in four salts with nearly degenerate d orbitals Fe's Mössbauer splittings were mostly 1.6 to 3 times too large."}, "notes": ["The gradients are for atoms at rest. Vzz is the tensor's principal value of largest size. A coupling is the size of eQVzz/h, for the isotope's tabulated quadrupole moment Q (Stone, IAEA, INDC(NDS)-0833, 2021). A site's number counts its element's sites in the structure's order.", "Spin–orbit coupling is left out, which can move the gradients at and beside In. In our tests it moved some heavy elements' by next to nothing, and Bi's in Bi₂Se₃ by over half.", "The gradients are those of the magnetic state, whose order, uneven filling of the orbitals or slight distortion can give a site a gradient or an asymmetry that the structure's symmetry forbids. Where it makes a site's atoms differ, the largest is given. An NQR line leaves out the hyperfine field of that order, which would split it.", "The remaining notes are on the crystal's structure and ground state.", "In our tests on five chlorides and bromides, the gap in r²SCAN with a U was up to 1.5 eV too narrow. We have tested no fluoride, whose gap may be several eV too narrow.", "r²SCAN+U can choose the wrong magnetic order, or give one to a crystal that really has none."], "caution": "Some of these results are doubtful; see the notes after them.", "structure": {"cell": {"a": 5.362, "b": 9.539, "c": 5.838, "beta": 90.71}, "sites": [["Fe", "2a", 0, 0, 0], ["In", "2b", 0, 0.3372, 0.5], ["V", "2a", 0, 0.6722, 0], ["F", "4c", 0.1288, 0.825, 0.8159], ["F", "4c", 0.1807, 0.5278, 0.8192], ["F", "4c", 0.2087, 0.1491, 0.8087]], "relaxed_in": "r²SCAN+U (U = 2.5 eV on Fe and 1 eV on V)", "starting_structure": "a calculated one from the Alexandria database"}, "values": {"sites": {"Fe": {"Vzz_1e21_V_per_m2": 17.7, "asymmetry": 0.19}, "In": {"Vzz_1e21_V_per_m2": -2.07, "asymmetry": 0.11, "Vzz_axis": "at 36° to its shortest bond (to F)", "isotope": "115In", "quadrupole_coupling_size_MHz": 38.7, "highest_NQR_line_MHz": 6.44}, "V": {"Vzz_1e21_V_per_m2": -7.57, "asymmetry": 0.02, "isotope": "51V", "quadrupole_coupling_size_MHz": 9.52, "highest_NQR_line_MHz": 2.04}, "F1": {"Vzz_1e21_V_per_m2": 4.5, "asymmetry": 0.8}, "F2": {"Vzz_1e21_V_per_m2": -5.9, "asymmetry": 0.71}, "F3": {"Vzz_1e21_V_per_m2": -5.6, "asymmetry": 0.67}}}, "ground_state": {"method": "r²SCAN+U", "program": "dft", "energy_above_hull_meV_per_atom": 59, "magnetic_order": "antiferromagnetic"}, "notes_on_the_results": {"notes": ["By Löwdin's projections, In's p orbital along the axis of Vzz holds 0.18 electrons, and the two across it 0.14 each on average. These counts move charge from anions to cations, so they compare only between sites with like neighbours, and to about 0.03 electron. In our tests an imbalance of under 0.2 electron followed the gradient poorly.", "Where the asymmetry is near 1, Vzz's sign and axis say little.", "The remaining notes are on the crystal's structure and ground state.", "The electrons with a U may settle in several states, and this is the lowest that a search found in this cell."]}, "run_times": {"this_property": ["r²SCAN+U single point with electric field gradients (18 atoms, 144 k-points, spin-polarised): 28 s on 16 vCPUs (AMD EPYC).", "r²SCAN+U single point (18 atoms, 144 k-points, spin-polarised): 36 s on 16 vCPUs (AMD EPYC).", "Together these used 17 vCPU-minutes."]}}